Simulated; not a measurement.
{"formula": "Cs2KSr2Cl7", "space_group": "I4/mmm", "property": "effective masses", "method": {"name": "r²SCAN+rVV10 without spin–orbit coupling or phonons, as the bare bands' conductivity masses, averaged over each edge's carriers at 300 K", "program": "The DFT code and BoltzTraP2 26.3.1", "known_error": "We have no test on bands as narrow as its holes', whose masses depend strongly on the functional, and whose real carriers often hop as small polarons, while in our tests the electrons' masses of 12 semiconductors were 8% off HSE06's."}, "notes": ["A carrier's mass is the harmonic mean over directions.", "The distance to the next band is the least at one k-point, among the states within 0.1 eV of the edge.", "Coordinates of k are in the reciprocal axes of the conventional cell.", "The remaining notes are on the crystal's structure and ground state.", "The gap of a halide in r²SCAN+rVV10 is typically 25 to 35% too narrow, by our tests."], "structure": {"cell": {"a": 5.583, "c": 28.189}, "sites": [["Cs", "4e", 0, 0, 0.1809], ["K", "2a", 0, 0, 0], ["Sr", "4e", 0, 0, 0.4001], ["Cl", "2b", 0, 0, 0.5], ["Cl", "4e", 0, 0, 0.3001], ["Cl", "8g", 0, 0.5, 0.0935]], "relaxed_in": "r²SCAN+rVV10", "starting_structure": "a calculated one from the Alexandria database"}, "values": {"electron_mass_mₑ": 0.46, "electron_masses_by_direction_mₑ": {"in the ab plane": 0.45, "along c": 0.49}, "electron_density_of_states_mass_mₑ": 0.46, "effective_density_of_conduction_states_at_300_K_per_cm3": 7.8e+18, "conduction_bottom_at": "Γ", "distance_to_the_next_conduction_band_eV": 0.62, "hole_mass_mₑ": 6.6, "hole_masses_by_direction_mₑ": {"in the ab plane": 5.3, "along c": 13}, "hole_density_of_states_mass_mₑ": 9.3, "effective_density_of_valence_states_at_300_K_per_cm3": 7.1e+20, "valence_top_at": "zone-boundary point k = (0.5, 0.5, 0)", "distance_to_the_next_valence_band_eV": 0.0}, "ground_state": {"method": "r²SCAN+rVV10", "program": "dft", "energy_above_hull_meV_per_atom": 84, "magnetic_order": "none"}, "run_times": {"this_property": ["r²SCAN+rVV10 single point with band energies, 2 runs (12 atoms, 25 k-points): 8 s (bands at 16 k-points) and 10 s (bands at 21 k-points) on 4 vCPUs (Intel Xeon).", "r²SCAN+rVV10 single point with band energies, 4 runs (12 atoms, 25 k-points): from 17 s (bands at 125 k-points) to 45 s (bands at 320 k-points) on 16 vCPUs, summing to 97 s.", "BoltzTraP2, band interpolation and Boltzmann transport (12 atoms, 11 bands, 245 irreducible k-points): 12 s on 4 vCPUs (Intel Xeon).", "Together these used 28 vCPU-minutes."]}}